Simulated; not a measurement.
{"formula": "Pd5In2Ga", "space_group": "Pbam", "property": "plasma frequency and Fermi velocity", "method": {"name": "r²SCAN", "program": "The DFT code and BoltzTraP2 26.3.1", "known_error": "In our tests on 28 metals, its plasma frequencies missed the measured ones by 13% in the median and were mostly too high, most of all in the magnets Fe and FeSn, at 1.7 and 2.6 times the measured."}, "notes": ["BoltzTraP2 interpolated the bands from 972 irreducible k-points. The sums over the Fermi surface are at 300 K, without spin–orbit coupling. The plasma frequency is Drude's, unscreened. All electrons are taken to have one mean free path λ, which isn't calculated. Correlations that make electrons heavier are left out."], "values": {"plasma_frequency_eV": 3.91, "rms_fermi_velocity_1e5_m_per_s": 5.0, "resistivity_times_mean_free_path_1e-16_ohm_m2": 17.7, "lowest_plasma_frequency_eV": 3.69, "highest_plasma_frequency_eV": 4.25, "resistivity_times_mean_free_path_along_best_axis_1e-16_ohm_m2": 14.5, "resistivity_times_mean_free_path_along_worst_axis_1e-16_ohm_m2": 20.0}, "structure": {"cell": {"a": 5.584, "b": 10.923, "c": 4.194}, "sites": [["Pd", "2a", 0, 0, 0], ["Pd", "4g", 0.0703, 0.2658, 0], ["Pd", "4h", 0.1814, 0.5991, 0.5], ["In", "4h", 0.1647, 0.8545, 0.5], ["Ga", "2c", 0, 0.5, 0]], "relaxed_in": "r²SCAN", "starting_structure": "a calculated one from the Alexandria database"}, "ground_state": {"method": "r²SCAN", "program": "dft", "energy_above_hull_meV_per_atom": 0, "magnetic_order": "none"}, "notes_on_the_results": {"notes": ["The plasma frequency is 4.25 eV along c, 3.75 along b and 3.69 along a, with a root mean square of 3.91. On their own k-mesh, these sums have 0.37 states per eV and atom at the Fermi level.", "The resistivity times λ is 14.5 × 10⁻¹⁶ Ω m² along c, 19.6 along a and 20.0 along b, with a harmonic mean of 17.7."]}, "run_times": {"this_property": ["r²SCAN single point with band energies, 8 runs (16 atoms, 180 k-points): from 12 s (bands at 64 k-points) to 52 s (bands at 486 k-points) on 16 vCPUs, summing to 4.0 min.", "BoltzTraP2, band interpolation and Boltzmann transport, 4 runs (16 atoms): from 6 s (7 bands, 64 irreducible k-points) to 9 s (8 bands, 972 irreducible k-points) on 4 vCPUs, summing to 28 s.", "Together these used 66 vCPU-minutes."]}}